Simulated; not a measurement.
{"formula": "Y2PtCu3", "space_group": "Pmm2", "property": "plasma frequency and Fermi velocity", "method": {"name": "r²SCAN", "program": "The DFT code and BoltzTraP2 26.3.1", "known_error": "In our tests on 28 metals, its plasma frequencies missed the measured ones by 13% in the median and were mostly too high, most of all in the magnets Fe and FeSn, at 1.7 and 2.6 times the measured."}, "notes": ["BoltzTraP2 interpolated the bands from 760 irreducible k-points. The sums over the Fermi surface are at 300 K, without spin–orbit coupling. The plasma frequency is Drude's, unscreened. All electrons are taken to have one mean free path λ, which isn't calculated. Correlations that make electrons heavier are left out."], "structure": {"cell": {"a": 3.61, "b": 4.243, "c": 7.345}, "sites": [["Y", "1a", 0, 0, 0], ["Y", "1b", 0, 0.5, 0.4857], ["Pt", "1c", 0.5, 0, 0.3291], ["Cu", "1c", 0.5, 0, 0.6724], ["Cu", "1d", 0.5, 0.5, 0.1456], ["Cu", "1d", 0.5, 0.5, 0.822]], "relaxed_in": "r²SCAN", "starting_structure": "a calculated one from the Alexandria database"}, "values": {"plasma_frequency_eV": 4.76, "rms_fermi_velocity_1e5_m_per_s": 5.18, "resistivity_times_mean_free_path_1e-16_ohm_m2": 12.3, "lowest_plasma_frequency_eV": 3.87, "highest_plasma_frequency_eV": 5.17, "resistivity_times_mean_free_path_along_best_axis_1e-16_ohm_m2": 10.5, "resistivity_times_mean_free_path_along_worst_axis_1e-16_ohm_m2": 16.4}, "ground_state": {"method": "r²SCAN", "program": "dft", "energy_above_hull_meV_per_atom": 71, "magnetic_order": "none"}, "notes_on_the_results": {"notes": ["The plasma frequency is 5.17 eV along b, 5.12 along c and 3.87 along a, with a root mean square of 4.76. On their own k-mesh, these sums have 0.61 states per eV and atom at the Fermi level.", "The resistivity times λ is 10.5 × 10⁻¹⁶ Ω m² along b, 11.3 along c and 16.4 along a, with a harmonic mean of 12.3."]}, "run_times": {"this_property": ["r²SCAN single point with band energies (6 atoms, 392 k-points, bands at 132 k-points): 14 s on 4 vCPUs (AMD EPYC).", "r²SCAN single point with band energies, 4 runs (6 atoms, 392 k-points): from 11 s (bands at 294 k-points) to 15 s (bands at 760 k-points) on 16 vCPUs (AMD EPYC), summing to 53 s.", "BoltzTraP2, band interpolation and Boltzmann transport, 3 runs (6 atoms): from 7 s (6 bands, 132 irreducible k-points) to 10 s (7 bands, 760 irreducible k-points) on 4 vCPUs (Intel Xeon), summing to 26 s.", "Together these used 17 vCPU-minutes."]}}